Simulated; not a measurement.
{"formula": "CoRh5Zn4", "space_group": "P4/mmm", "property": "relaxed structure and formation energy", "method": {"name": "r²SCAN", "program": "dft", "known_error": "On magnetic metals in our tests, it missed measured formation enthalpies by 0.08 eV per atom and volumes by 2% on average. Its competing phases and elements may have used any of our builds. Put on one zero, their energies agreed within 0.13 meV per atom in nine of ten, but about one magnetic run in fifty ended in another state."}, "notes": ["A learned potential took the relaxation's first steps, and DFT finished it. No distortion of lower symmetry was looked for, except any that an order of spins or orbitals brings, so the crystal may be unstable against one.", "The hull is built from a list of measured and predicted phases of these elements, in the same method. Most of those were relaxed by a learned potential and then loosely by DFT, which in a few left the potential's cell as it was.", "In our tests the cohesive energies of 22 transition metals missed by 0.4 eV per atom on average, and a compound carries its elements' errors in proportion.", "The states at the Fermi level are averaged over about 0.1 eV.", "A label such as Rh1 counts that element's sites, in the structure's order.", "The formation energy is relative to ferromagnetic fcc Co (lower in r²SCAN than its usual form), fcc Rh and hcp Zn.", "Our list of phases has no other structure of this formula, so none was compared.", "r²SCAN puts the magnetic metals Cr, Fe and Co too low in energy beside many of their compounds, so one that has been made can seem unstable, most of all where that element is among its competing phases. In our tests, the formation energies of CoSb, Co₂P, Zr₂Co, HfCo₂, FeGe, FeSi and Cr₃Si lay about 0.1 to 0.2 eV per atom above measured ones, but those of Pt's alloys with Cr or Fe (CrPt₃, FePt, FePt₃ and Fe₃Pt) lay about as far below.", "The calculation leaves out spin–orbit coupling, which is strong on Rh, and can change or remove the moments, and with them the order and any gap.", "r²SCAN can give a metal moments that are too large, or that the real one lacks, and can choose the wrong order."], "structure": {"cell": {"a": 2.985, "c": 14.882}, "sites": [["Co", "1a", 0, 0, 0], ["Rh", "1d", 0.5, 0.5, 0.5], ["Rh", "2h", 0.5, 0.5, 0.0967], ["Rh", "2h", 0.5, 0.5, 0.2993], ["Zn", "2g", 0, 0, 0.2006], ["Zn", "2g", 0, 0, 0.4001]], "relaxed_in": "r²SCAN", "before_relaxation": {"source": "a calculated one from the Alexandria database", "space_group": "P4/mmm", "cell": {"a": 3.003, "c": 15.148}, "sites": [["Co", "1a", 0, 0, 0], ["Rh", "1d", 0.5, 0.5, 0.5], ["Rh", "2h", 0.5, 0.5, 0.0968], ["Rh", "2h", 0.5, 0.5, 0.2987], ["Zn", "2g", 0, 0, 0.1996], ["Zn", "2g", 0, 0, 0.3997]]}}, "values": {"formation_energy_eV_per_atom": -0.35, "energy_above_hull_meV_per_atom": 4, "cohesive_energy_eV_per_atom": 4.13, "band_gap_eV": 0.0, "states_at_fermi_level_per_eV_per_atom": 0.47, "unenhanced_sommerfeld_coefficient_mJ_per_K2_per_mol_of_atoms": 1.11, "density_g_per_cm3": 10.46, "volume_Å3_per_atom": 13.26, "magnetic_order": "antiferromagnetic", "kind_of_order_is_decided_in_this_method": true, "net_moment_μB_per_formula_unit": 0.0, "dimensions_of_bonding": 3, "is_polar": false, "nearest_neighbours_Å": {"Co–Rh": 2.55, "Rh–Zn": 2.57}, "neighbours": {"Co": "8 Rh at 2.55 Å, 4 Co at 2.98 Å and 2 Zn at 2.99 Å", "Rh1": "8 Zn at 2.58 Å and 6 Rh (4 at 2.98 and 2 at 2.99 Å)", "Rh2": "4 Co at 2.55 Å, 4 Zn at 2.62 Å and 6 Rh (1 at 2.88, 4 at 2.98 and 1 at 3.02 Å)", "Rh3": "8 Zn (4 at 2.57 and 4 at 2.59 Å) and 6 Rh (4 at 2.98, 1 at 2.99 and 1 at 3.02 Å)", "Zn1": "8 Rh (4 at 2.57 and 4 at 2.62 Å), 5 Zn (1 at 2.97 and 4 at 2.98 Å) and 1 Co at 2.99 Å", "Zn2": "8 Rh (4 at 2.58 and 4 at 2.59 Å) and 6 Zn (2 at 2.97 and 4 at 2.98 Å)"}, "lowest_mixture_of_other_formulas": [{"formula": "RhZn", "space_group": "Pm-3m", "share_of_atoms": 0.8, "formation_energy_eV_per_atom": -0.436, "structure_is_from": "the Materials Project"}, {"formula": "Co7Rh6", "space_group": "R-3m", "share_of_atoms": 0.186, "formation_energy_eV_per_atom": -0.029, "structure_is_from": "our own calculations"}, {"formula": "Rh", "share_of_atoms": 0.014}], "energy_above_that_mixture_meV_per_atom": 4}, "run_times": {"relaxation_and_ground_state": ["The learned potential PET-OMat, first guess at the structure, which DFT may not use (10 atoms): 10 s on 4 vCPUs (Intel Xeon).", "r²SCAN single point, 9 runs (10 atoms): from 13 s (64 k-points, spin-polarised) to 47 s (676 k-points, spin-polarised) on 4 vCPUs (AMD EPYC), summing to 4.1 min.", "r²SCAN single point, 11 runs (spin-polarised): from 16 s (20 atoms, 196 k-points, light settings) to 2.0 min (40 atoms, 288 k-points) on 16 vCPUs (AMD EPYC), summing to 8.5 min.", "r²SCAN relaxation, 5 runs (spin-polarised): from 17 s (10 atoms, 676 k-points, 4 steps) to 2.9 min (40 atoms, 288 k-points, 4 steps) on 16 vCPUs (AMD EPYC), summing to 4.9 min.", "r²SCAN single point with band energies (20 atoms, 576 k-points, bands at 126 k-points, spin-polarised): 1.7 min on 16 vCPUs (AMD EPYC).", "Together these used 4.3 vCPU-hours."]}}